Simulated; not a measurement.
{"formula": "RbCdCl3", "space_group": "Pnma", "property": "point defect", "of": {"defect": "O on Cl's site", "site": ["Cl", "4c", 0.4737, 0.25, 0.1012]}, "method": {"name": "r²SCAN+rVV10 supercell at one k-point, searched from several starting structures in PBEsol, corrected for its size, and set against HSE06's band edges", "program": "VASP 6.6.1, with our DFT code for the band edges and the permittivity, and pydefect 0.10.1 for the correction", "known_error": "Twenty-four acceptors' levels were 0.26 eV from measured ones on average, and mostly too deep; formation energies were 0.5 eV off for Schottky and Frenkel pairs, nearly all in halides, and a like calculation of neutral oxygen vacancies was 0.8 eV off."}, "notes": ["Charges from +1 to −1 were calculated, in a supercell of 60 atoms whose images lie 9.7 Å apart. There, at one mean-value k-point, away from Γ, VASP relaxed 14 defect structures with PBEsol, and then, with r²SCAN+rVV10, the best at each charge that the defect held. A relaxation stops, often at its first step in the second functional, once it is predicted to gain under 4 meV more in the first or 8 meV in the second, and that gain is counted. One that runs out of steps may have up to 50 meV left. The size correction (after Kumagai and Oba) uses a static permittivity of 5.5 to 7.6 by axis. Of three sites it is on the one that is lowest at a charge of −1, by 0.59 and 1.17 eV in PBEsol. Its other charges were started only there, and on another site its levels may differ.", "The remaining notes are on the crystal's structure and ground state.", "The gap of a halide in r²SCAN+rVV10 is typically 25 to 35% too narrow, by our tests."], "caution": "Some of these results are doubtful; see the notes after them.", "values": {"host_band_gap_eV": 5.12, "stable_charges": [1, 0, -1], "transition_levels": [{"charges": "+1/0", "above_valence_band_eV": 1.14, "below_conduction_band_eV": 3.98}, {"charges": "0/-1", "above_valence_band_eV": 2.14, "below_conduction_band_eV": 2.98}], "formation_energy_with_fermi_level_at_valence_band_top_eV": {"+1": 0.6, "0": 1.74, "-1": 3.88}, "formation_energy_with_fermi_level_in_mid_gap_eV": 1.32, "growth_for_these_energies": {"favours_the_defect": "most", "chemical_potentials_from_elements_at_0_K_eV": {"O": -1.1, "Cl": -1.5}, "in_equilibrium_with": ["O₂ gas at 1000 K and 1 bar", "solid CdO from the Materials Project", "solid Rb₄CdCl₆ from the Materials Project"]}, "unpaired_electrons": {"+1": 0, "0": 1, "-1": 0}, "capture_of_a_carrier": {"charge_before": 0, "captures": "electron", "zero_phonon_line_eV": 2.98, "relaxation_energy_eV": 1.27, "mean_phonon_energy_meV": 23, "huang_rhys_factor": 54.9, "classical_barrier_to_nonradiative_capture_eV": 0.58, "emission_peak_if_radiative_eV": 1.71, "emission_width_at_300_K_eV": 0.62}}, "structure": {"cell": {"a": 8.882, "b": 4.017, "c": 14.893}, "sites": [["Rb", "4c", 0.0745, 0.25, 0.1736], ["Cd", "4c", 0.334, 0.25, 0.9434], ["Cl", "4c", 0.2125, 0.25, 0.7909], ["Cl", "4c", 0.331, 0.25, 0.5043], ["Cl", "4c", 0.4737, 0.25, 0.1012]], "relaxed_in": "r²SCAN+rVV10", "starting_structure": "a measured one from the Crystallography Open Database"}, "ground_state": {"method": "r²SCAN+rVV10", "program": "our DFT code", "energy_above_hull_meV_per_atom": 0, "magnetic_order": "none"}, "notes_on_the_results": {"notes": ["Aligned by the mean electrostatic potential, HSE06's valence-band top lies 0.54 eV below r²SCAN+rVV10's, and its conduction-band bottom 0.26 eV above r²SCAN+rVV10's, whose gap is 4.32 eV with the supercell's settings. Unless it is said below, a deep level stays put while those edges move, so its depth changes by that edge's shift.", "At a charge of −1, it has 3 Cd at 2.14 to 2.18 Å and 1 Rb at 3.61 Å, where Cl had 3 Cd at 2.66 to 2.72 Å and 2 Rb at 3.47 to 3.71 Å (of which 1 Rb is now 4.07 Å away), and lies 0.5 Å off the site. At a charge of 0, with one unpaired electron and 85% of the atoms' spin on one O, it has 3 Cd at 2.26 to 2.31 Å, where Cl had 3 Cd at 2.66 to 2.72 Å and 2 Rb at 3.47 to 3.71 Å (of which 2 Rb are now 4.04 to 4.45 Å away), and lies 0.8 Å off the site. At a charge of +1, it has 1 Cl at 1.73 Å and 3 Cd at 2.40 to 2.48 Å, where Cl had 3 Cd at 2.66 to 2.72 Å and 2 Rb at 3.47 to 3.71 Å (of which 2 Rb are now 4.43 to 5.26 Å away), and lies 1.5 Å off the site.", "At a charge of 0 the defect can capture an electron from the conduction-band bottom, which frees 2.98 eV. The atoms then move, by 6.1 amu^½ Å in mass-weighted distance, and give 1.27 eV to phonons, so the emission peaks at 1.71 eV. Of that relaxation, 0.31 eV is the correction for the cell's size, mostly for the ions' polarisation beyond it. The motion and its forces are only those within the cell. By the forces that set off that motion, the phonons' mean energy is 23 meV, and so the Huang–Rhys factor is 55. That makes the band 0.40 eV wide at half its height in the cold, and 0.62 eV at 300 K. The two states' parabolas cross 0.58 eV up, which is the classical barrier to capture without light. Any error in HSE06's gap passes into these energies. Stiff modes rule the phonons' mean energy, so the Huang–Rhys factor is a lower bound. The electron is taken from its band's edge, though by this method it first traps itself in this crystal, by 0.42 eV, which would lower the zero-phonon line by as much. In our tests in GaN, this method's emission peaks were 0.15 to 0.9 eV too low.", "Cl₂ and O₂ are taken as no richer than at 1000 K and 1 bar, and all else is at 0 K. With the Fermi level less than 1.24 eV below the conduction-band bottom its energy is below zero, so it would form until it had pushed the Fermi level back.", "Only the nearest neighbours are listed, so longer bonds may be left out. HSE06 often makes so wide a gap too narrow, by a few tenths of an eV or, in the widest, by over 2 eV, so levels may lie further from one edge or both than is given, and one just inside the true gap may be missed. The edges' error also passes into the formation energies of charged states, and of those with a shallow or localised carrier.", "The remaining notes are on the crystal's structure and ground state.", "Learned potentials relaxed some other structures of this formula and put them higher, and DFT didn't calculate them, so one may still be lower."]}, "run_times": {"this_property": ["Our DFT code, r²SCAN single point, 2 runs (20 atoms): 18 s (20 k-points) and 30 s (84 k-points) on 4 vCPUs (AMD EPYC).", "Our DFT code, r²SCAN single point with band energies, 2 runs (20 atoms, 20 k-points): 10 s (bands at 22 k-points) and 18 s (bands at 61 k-points) on 16 vCPUs (AMD EPYC).", "Our DFT code, HSE06 single point with band energies (20 atoms, 18 k-points, bands at 2 k-points): 2.5 min on 16 vCPUs (AMD EPYC).", "Our DFT code, r²SCAN single point with band energies (20 atoms, 32 k-points, bands at 4 k-points): 23 s on 4 vCPUs (AMD EPYC).", "Our DFT code, r²SCAN DFPT Γ-point phonons, permittivity and Born charges with their ground state (20 atoms, 20 k-points, further k-points of its own for the field's response): 61 s on 16 vCPUs (AMD EPYC).", "pydefect, finite-size charge corrections, 15 runs: 2 to 3 s each on 4 vCPUs, summing to 35 s.", "Its runs, timed or not, include those on the perfect crystal, and any on an element, but not those behind its hull of competing phases."]}}